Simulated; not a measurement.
{"formula": "Ga2Al", "space_group": "C2/m", "property": "plasma frequency and Fermi velocity", "method": {"name": "r²SCAN", "program": "The DFT code and BoltzTraP2 26.3.1", "known_error": "In our tests on 28 metals, its plasma frequencies missed the measured ones by 13% in the median and were mostly too high, most of all in the magnets Fe and FeSn, at 1.7 and 2.6 times the measured."}, "notes": ["BoltzTraP2 interpolated the bands from 1057 irreducible k-points. The sums over the Fermi surface are at 300 K, without spin–orbit coupling. The plasma frequency is Drude's, unscreened. All electrons are taken to have one mean free path λ, which isn't calculated. Correlations that make electrons heavier are left out."], "values": {"plasma_frequency_eV": 10.42, "rms_fermi_velocity_1e5_m_per_s": 14.9, "resistivity_times_mean_free_path_1e-16_ohm_m2": 7.15, "lowest_plasma_frequency_eV": 10.28, "highest_plasma_frequency_eV": 10.59, "resistivity_times_mean_free_path_along_best_axis_1e-16_ohm_m2": 6.99, "resistivity_times_mean_free_path_along_worst_axis_1e-16_ohm_m2": 7.24}, "structure": {"cell": {"a": 5.046, "b": 2.884, "c": 7.233, "beta": 103.51}, "sites": [["Ga", "4i", 0.4381, 0, 0.3158], ["Al", "2a", 0, 0, 0]], "relaxed_in": "r²SCAN", "starting_structure": "a calculated one from the Alexandria database"}, "ground_state": {"method": "r²SCAN", "program": "dft", "energy_above_hull_meV_per_atom": 65, "magnetic_order": "none"}, "notes_on_the_results": {"notes": ["The plasma frequency is 10.59 eV at 5° from c, 10.40 at 5° from the normal to the bc plane and 10.28 along b, with a root mean square of 10.42. On their own k-mesh, these sums have 0.32 states per eV and atom at the Fermi level.", "The resistivity times λ is 6.99 × 10⁻¹⁶ Ω m² at 5° from [10−1], 7.21 at 16° from [101] and 7.24 along b, with a harmonic mean of 7.15.", "The remaining notes are on the crystal's structure and ground state.", "The crystal's structure is within 0.1 Å of space group R-3m."]}, "run_times": {"this_property": ["r²SCAN single point with band energies, 3 runs (3 atoms, 980 k-points): from 11 s (bands at 392 k-points) to 16 s (bands at 1,057 k-points) on 4 vCPUs (AMD EPYC), summing to 40 s.", "BoltzTraP2, band interpolation and Boltzmann transport, 2 runs (3 atoms, 4 bands): 8 s (392 irreducible k-points) and 10 s (1,057 irreducible k-points) on 4 vCPUs (AMD EPYC).", "Together these used 3.9 vCPU-minutes."]}}